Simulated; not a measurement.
{"formula": "Dy3FeO6", "space_group": "Cmc2_1", "property": "relaxed structure and formation energy", "method": {"name": "r²SCAN+U (U = 2.5 eV on Fe)", "program": "our DFT code", "known_error": "On oxides and halides with a U in our tests, it missed measured formation enthalpies by 0.03 eV per atom and volumes by 1% on average. Its competing phases and elements may have used any of our builds. Put on one zero, their energies agreed within 0.13 meV per atom in nine of ten, but about one magnetic run in fifty ended in another state."}, "notes": ["A learned potential took the relaxation's first steps, and DFT finished it. No distortion of lower symmetry was looked for, except any that an order of spins or orbitals brings, so the crystal may be unstable against one.", "The hull is built from a list of measured and predicted phases of these elements, in the same method. Most of those were relaxed by a learned potential and then loosely by DFT, which in a few left the potential's cell as it was.", "The energies of the metals with a U, and of O₂, F₂ and Cl₂, each have a shift that is fitted to measured formation enthalpies.", "A label such as Dy1 counts that element's sites, in the structure's order.", "The formation energy is relative to hcp Dy (taken without spin, though weak 5d moments would lower that metal by about 20 meV per atom in r²SCAN with 4f frozen), Fe's fitted energy and O₂'s fitted energy.", "Our list of phases has no other structure of this formula, so none was compared.", "Dy is calculated as trivalent, with its 4f electrons held in the core, so their moment and levels are left out. Its PAW file is pslibrary's, regenerated with an added f projector that was set by agreement with VASP.", "Holding 4f in the core leaves false steps in formation energy from one lanthanide to the next. In our tests against measurement, and relative to La₂O₃, the sesquioxides in plain r²SCAN are bound too weakly by 0.4 eV for each Pr, 0.25 for Nd and 0.1 for Sm, and too strongly by up to 0.1 for Tb to Er and 0.2 for Tm. Gd's and Lu's, with 4f in the valence, are 0.15 and 0.2 too weak on that scale. The steps are smaller in alloys. The energy above the hull mostly cancels these steps. A frozen 4f shell overstates the lanthanides' contraction. In our r²SCAN tests against measured cells, insulators' volumes were typically 2% too large with Pr or Nd and 1 to 2% too small with Dy to Tm, against 0.5% too large with Y, La or Lu.", "In our tests on oxides, the gap in r²SCAN with a U missed measured ones by 0.5 eV on average, and was about as often too wide as too narrow.", "r²SCAN+U can choose the wrong magnetic order, or give one to a crystal that really has none."], "values": {"formation_energy_eV_per_atom": -3.436, "energy_above_hull_meV_per_atom": 15, "band_gap_eV": 3.15, "gap_is_direct": false, "least_direct_gap_eV": 3.37, "density_g_per_cm3": 8.01, "volume_Å3_per_atom": 13.25, "magnetic_order_without_4f_moments": "ferromagnetic", "kind_of_order_is_decided_in_this_method": true, "net_moment_without_4f_moments_μB_per_formula_unit": 5.0, "dimensions_of_bonding": 3, "is_polar": true, "nearest_neighbours_Å": {"Fe–O": 1.88, "Dy–O": 2.2}, "neighbours": {"Dy1 and Dy2": "7 O at 2.20 to 2.53 Å", "Fe": "4 O (1 at 1.88, 2 at 1.89 and 1 at 1.91 Å) [FeO₄, with angles of 96, 98, 117 and 125°]", "O1 and O3": "1 Fe at 1.88 to 1.89 Å and 3 Dy at 2.27 to 2.42 Å", "O2": "1 Fe at 1.91 Å and 4 Dy at 2.53 Å", "O4": "4 Dy at 2.20 to 2.29 Å"}, "shortest_distances_of_other_pairs_Å": {"Dy–Fe": 3.22, "Dy–Dy": 3.4}, "lowest_mixture_of_other_formulas": [{"formula": "Dy2O3", "space_group": "Ia-3", "share_of_atoms": 0.5, "formation_energy_eV_per_atom": -4.0, "structure_is_from": "the Materials Project"}, {"formula": "DyFeO3", "space_group": "Pnma", "share_of_atoms": 0.5, "formation_energy_eV_per_atom": -2.902, "structure_is_from": "the Materials Project"}], "energy_above_that_mixture_meV_per_atom": 15}, "structure": {"cell": {"a": 8.823, "b": 11.06, "c": 5.432}, "sites": [["Dy", "4a", 0, 0.1022, 0], ["Dy", "8b", 0.1927, 0.3948, 0.0478], ["Fe", "4a", 0, 0.3077, 0.5765], ["O", "4a", 0, 0.2831, 0.2336], ["O", "4a", 0, 0.4622, 0.7322], ["O", "8b", 0.1586, 0.2363, 0.7586], ["O", "8b", 0.1606, 0.0163, 0.2741]], "relaxed_in": "r²SCAN+U (U = 2.5 eV on Fe)", "before_relaxation": {"source": "a calculated one from the Open Quantum Materials Database", "space_group": "Cmc2_1", "cell": {"a": 8.818, "b": 11.052, "c": 5.437}, "sites": [["Dy", "4a", 0, 0.1024, 0], ["Dy", "8b", 0.1926, 0.3951, 0.0474], ["Fe", "4a", 0, 0.3076, 0.5764], ["O", "4a", 0, 0.2828, 0.2336], ["O", "4a", 0, 0.4627, 0.7319], ["O", "8b", 0.1593, 0.2365, 0.7586], ["O", "8b", 0.1604, 0.0165, 0.2739]]}}, "notes_on_the_results": {"notes": ["Through its 7 O, Dy1 shares edges with 8 Dy and 1 Fe, and corners with 2 Dy and 1 Fe. Through its 7 O, Dy2 shares a face with 1 Dy, edges with 5 Dy and 1 Fe, and corners with 5 Dy and 3 Fe. Through its 4 O, Fe shares edges with 3 Dy, and corners with 7 Dy.", "The relaxed crystal is itself among the listed phases, one built by analogy with a form of Gd₃FeO₆.", "Occupations of the d shells' natural orbitals, out of 1 for each spin, with U = 2.5 eV on Fe: Fe, majority 1.00 × 2, 0.99 × 3 and minority 0.24 × 2, 0.20, 0.12 × 2.", "The band gap runs from the top of the valence bands at the zone-boundary point k = (0, 1, 0) in the majority spin to the bottom of the conduction bands at a point near k = (0.51, 0.47, 0.39) in the other. The least direct gap within one spin lies at a point near k = (0.15, 1, 0). Here k is in the reciprocal axes of the conventional cell."]}, "run_times": {"relaxation_and_ground_state": ["The learned potential PET-OMat, first guess at the structure, which DFT may not use (20 atoms): 10 s on 4 vCPUs (AMD EPYC).", "Our DFT code, r²SCAN+U single point, 9 runs: from 5 s (20 atoms, 24 k-points, light settings) to 25 s (40 atoms, 12 k-points, spin-polarised, light settings) on 4 vCPUs (AMD EPYC), summing to 2.2 min.", "Our DFT code, r²SCAN+U single point, 10 runs (spin-polarised): from 9 s (40 atoms, 16 k-points, light settings) to 78 s (80 atoms, 48 k-points) on 16 vCPUs, summing to 4.0 min.", "Our DFT code, r²SCAN+U relaxation (20 atoms, 48 k-points, spin-polarised, 7 steps): 14 s on 16 vCPUs (AMD EPYC).", "Our DFT code, r²SCAN+U single point with band energies, 3 runs (20 atoms, 192 k-points, spin-polarised): from 43 s (bands at 40 k-points) to 61 s (bands at 68 k-points) on 16 vCPUs (Intel Xeon), summing to 2.5 min.", "Together these used 1.9 vCPU-hours."]}}